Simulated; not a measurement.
{"formula": "AgSeO4", "space_group": "C2/c", "property": "magnetic ordering temperature, exchange couplings and magnons", "method": {"name": "r²SCAN fit to collinear orders' energies, with a classical Monte Carlo", "program": "The DFT code and UppASD 6.0.2", "known_error": "Our tests had too few crystals with such spins to give its error."}, "notes": ["The couplings are from the energies of collinear orders, with the relaxed crystal held. 20 runs were made, in cells of up to 24 atoms. The k-meshes have 54 to 108 points.", "The Curie–Weiss temperature is much rougher than an ordering temperature, and can have the wrong sign where couplings compete.", "A coupling's neighbours are the number of such pairs that an atom of its first site has, on average.", "With the same couplings, quantum spins S would have mean-field and Curie–Weiss temperatures (S + 1)/S times as large as these classical ones.", "The remaining notes are on the crystal's structure and ground state.", "r²SCAN can choose the wrong magnetic order, or give one to a crystal that really has none."], "caution": "The crystal's structure or ground state is in some doubt; see the notes after the results.", "structure": {"cell": {"a": 8.368, "b": 5.424, "c": 8.228, "beta": 95.35}, "sites": [["Ag", "4c", 0.25, 0.25, 0], ["Se", "4e", 0, 0.0831, 0.25], ["O", "8f", 0.0139, 0.2545, 0.0853], ["O", "8f", 0.1657, 0.0849, 0.7722]], "relaxed_in": "r²SCAN", "starting_structure": "a calculated one, made by putting other elements into a structure from the Materials Project or the Crystallography Open Database and relaxing it with the learned potential PET-OMat"}, "values": {"curie_temperature_K": 29, "mean_field_temperature_K": 39, "curie_weiss_temperature_K": 39, "model_keeps_the_order": true, "magnon_bandwidth_meV": 36, "spin_wave_stiffness_meV_Å2": 80, "exchange_stiffness_pJ_per_m": 0.34, "mean_spins_with_what_they_induce_μB": {"Ag": 1.0}, "chief_couplings": [{"pair": "Ag–Ag", "distance_Å": 4.93, "neighbours": 4, "J_meV": 1.32}, {"pair": "Ag–Ag", "distance_Å": 4.99, "neighbours": 2, "J_meV": 1.78}, {"pair": "Ag–Ag", "distance_Å": 4.99, "neighbours": 2, "J_meV": 0.11}, {"pair": "Ag–Ag", "distance_Å": 5.59, "neighbours": 2, "J_meV": -0.15}, {"pair": "Ag–Ag", "distance_Å": 6.13, "neighbours": 2, "J_meV": 0.77}, {"pair": "Ag–Ag", "distance_Å": 8.23, "neighbours": 2, "J_meV": -0.09}]}, "ground_state": {"method": "r²SCAN", "program": "dft", "energy_above_hull_meV_per_atom": 19, "magnetic_order": "ferromagnetic"}, "notes_on_the_results": {"notes": ["They are fitted to E = −Σ J e·e over pairs of unit vectors, so a positive J favours parallel spins. There are 7 couplings, out to 8.2 Å, which take in those of longer bonds. Of the couplings, 1 is too small to tell from none, and taken as none. The fit has no separate term for one bond within that reach. The fit misses the energies by 0.06 meV per spin, where those energies span 9.1 meV per spin. Divalent silver is like divalent copper, for which KCuF₃ came out over four times too warm, and it has hardly been tested here.", "All of one atom's couplings add up to: Ag +10.2 meV.", "In the model this order is stable against every small turn, so no spiral, canting or other order lies lower.", "The magnons are from linear spin-wave theory without anisotropy. Their stiffness is the geometric mean of three principal values that run from 56 to 140 meV Å².", "The remaining notes are on the crystal's structure and ground state.", "The crystal's relaxation moved far from the starting structure.", "Without a U, the gap in r²SCAN of a compound with moments on an open d shell can be several times too narrow."]}, "run_times": {"this_property": ["r²SCAN single point, 19 runs (spin-polarised): from 9 s (12 atoms, 108 k-points) to 27 s (24 atoms, 60 k-points) on 16 vCPUs, summing to 5.6 min.", "r²SCAN single point (12 atoms, 108 k-points, spin-polarised): 16 s on 4 vCPUs (AMD EPYC).", "UppASD, classical Heisenberg Monte Carlo temperature scan with the model's ground state and spin waves (2 spins and 14 couplings per cell, supercells of some thousands of spins): 32 s on 16 vCPUs (AMD EPYC).", "Together these used 1.7 vCPU-hours."]}}